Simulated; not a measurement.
{"film": "amorphous TiO₂", "guest": "V", "charge": "+5", "method": "Plane-wave PAW DFT in our DFT code, at Γ, in fixed periodic cells with one added atom of the guest. Many starts were proposed by a learned potential, and r²SCAN found every structure here, with a cutoff of 330 eV, coarse grids and a held total spin. Energies are single points at those structures, with a free spin and the program's search for lower electronic states, in r²SCAN, r²SCAN+rVV10 and PBEsol at 570 eV, and in HSE06 and DD-PBE0 at 510 eV. (The cutoffs are smooth, and the program's warnings quote their upper ends, 10% higher.) Another method may prefer another site, spin or path than r²SCAN's. DD-PBE0 is PBE0 with 1/ε∞ of exact exchange, here 0.18. A full shell with a wide gap was tested for a magnetic state only in r²SCAN. There is no spin–orbit coupling, and no thermal or zero-point term. A cell's highest filled and lowest empty Kohn–Sham levels are given where they lie at the guest, shifted for its images, which can put them outside the gap.", "cells": "The film is modelled by 6 periodic cells, with no surface, which were chosen from 8 for a low energy and a wide gap. First the learned potential PET-MAD-S 1.6 quenched them from the melt at a median rate of about 50 K/ps, with springs to keep hot anions from pairing. r²SCAN, in an earlier build of our DFT code, then aged each by keeping whichever of over 100 local disturbances lowered it, and r²SCAN+rVV10 relaxed it to zero stress. This record uses 3 of them.", "check_against_measurements": "This film and charge haven't been checked. In the method's main check, which it missed, singly charged ions' barriers in SiO₂ and As₂Se₃ were about a quarter too low. Six looser comparisons were from 56% too low to 31% too high, and four disputed or doubtful measurements were missed by factors of 2 to 9.", "known_errors": "Cells' barriers scatter by a median 21% of their mean. A missed chain leaves a barrier too high, and a missed site too low. Searched twice as hard from another seed, 11 barriers under 2.8 eV moved by a mean of 7% (37% at worst). Higher ones are usually too high: 11 moved by a mean of 12% (39% at worst), mostly downwards. The RPA, at r²SCAN's structures, differed from 113 full shells' barriers by a mean of 4%, and VASP's r²SCAN from 14 barriers by 1%. In cells four times as large, 9 barriers at charge +1 moved by a mean of 1.4%, and 3 other saddles weren't found again. Real films have rarer and deeper traps, and other defects, than a few small cells do.", "film_alone": {"atoms_in_a_cell": {"O": 72, "Ti": 36}, "density_g_per_cm3": 3.83, "r²SCAN_permittivity_at_Γ_as_a_median_of_three_cells": {"static": 33.0, "optical": 5.44}, "gap_at_Γ_eV": {"r²SCAN": 3.01, "r²SCAN+rVV10": 3.01, "PBEsol": 2.63, "HSE06": 4.2, "DD-PBE0": 4.3}}, "definitions": "A cell's barrier is the highest top on the lowest chain of hops found that takes the guest from its lowest site to a site at least 10 Å away, and counts from the lowest site. The search, in r²SCAN, pulled the guest from the low sites in many directions, ran elastic bands between some of them, converged the saddles that mattered, and relaxed to both sides of each. The other methods were run only at the first site and r²SCAN's one or two highest tops, so they can miss their own highest. It's that atom's own barrier, with no field and no other defect. The charge is the whole cell's, and the barrier has no correction for its images. The film's strain energy is that of its atoms as they stand, with the guest taken away, over the untouched film. Its lasting change compares the last site with the first, each emptied and relaxed. Two of the film's atoms count as bonded up to 0.33 Å over their covalent radii's sum, unless both are Si, Ge, B or P and they share two or more N, O or C neighbours. A bond is listed as broken or made only if their distance also changes by over 0.5 Å, and a metal's contacts with metals, Si or Ge aren't listed.", "this_charge's_mean_energy_over_the_stablest_at_mid-gap_eV": {"r²SCAN": 0.0, "HSE06": 0.0}, "mean_barrier_eV": {"r²SCAN": 3.99, "r²SCAN+rVV10": 3.97, "PBEsol": 3.55, "HSE06": 4.18, "DD-PBE0": 4.08}, "methods_spread_percent_of_r²SCAN's": 16, "methods_agree_on_the_cells'_order": true, "rates": {"about": "log₁₀ of the rate a second of such a move, from each method's mean barrier, with an assumed prefactor of 10¹³ a second, no field, and the film and the charge unchanged. An error of 0.2 eV is 1.5 powers of ten at 400 °C.", "100 °C": {"r²SCAN": -40.9, "r²SCAN+rVV10": -40.6, "PBEsol": -34.9, "HSE06": -43.5, "DD-PBE0": -42.1, "r²SCAN's_slowest_and_fastest_cells": [-53.9, -28.6]}, "400 °C": {"r²SCAN": -16.9, "r²SCAN+rVV10": -16.7, "PBEsol": -13.6, "HSE06": -18.3, "DD-PBE0": -17.5, "r²SCAN's_slowest_and_fastest_cells": [-24.1, -10.1]}}, "by_cell": {"cell 1": {"search": "7 paths that a learned potential proposed, 197 pulls and 8 bands met 184 sites and 35 converged saddles, in 10,845 force calls, of which the last 4,906 gained little or nothing.", "barrier_eV": {"r²SCAN": 3.95, "r²SCAN+rVV10": 3.95, "PBEsol": 3.62, "HSE06": 4.08, "DD-PBE0": 4.01}, "r²SCAN": {"lowest_site": {"film's_bonds_changed": {"broken": {"Ti–O": 11}, "made": {"Ti–O": 10}}, "neighbours_Å": "O 1.58, O 1.75, O 1.87, O 1.90, O 2.21, O 2.48", "guest's_Bader_charge_e": 2.28, "cell's_moment_μB": 0, "lowest_empty_level": {"over_the_film's_valence_edge_eV": 2.32, "share_on_the_guest": 0.47}, "film's_strain_energy_eV": 10.08, "atoms_within_3.6_Å_of_the_guest_xyz": "O -1.45 -0.58 -0.25; O -0.21 1.62 -0.63; O 1.06 -0.60 -1.42; O -0.15 0.29 1.87; O 2.00 -0.36 0.87; O 0.28 -2.44 0.39; Ti 2.22 -1.97 -0.20; O 2.26 2.26 0.03; O -0.76 -2.23 -2.26; Ti -1.80 0.63 2.70; Ti 1.62 -0.11 2.89; Ti -1.52 2.18 -2.08; O -1.95 -1.64 2.24; Ti 0.84 3.30 -0.42; O -2.89 1.45 -1.16; Ti 3.34 0.77 -0.36; Ti -0.51 -2.76 2.18; Ti 0.91 -1.68 -3.00"}, "highest_top": {"distance_from_the_lowest_site_Å": 6.3, "film's_bonds_changed_since_then": {"broken": {"Ti–O": 14}, "made": {"Ti–O": 13}}, "neighbours_Å": "O 1.66, O 1.75, O 1.79, O 1.96, O 2.15, O 2.43", "guest's_Bader_charge_e": 2.28, "cell's_moment_μB": 0, "lowest_empty_level": {"over_the_film's_valence_edge_eV": 1.49, "share_on_the_guest": 0.65}, "film's_strain_energy_eV": 11.15, "atoms_within_3.6_Å_of_the_guest_xyz": "O -1.35 -0.07 0.95; O -0.25 -0.58 -1.63; O 1.14 0.22 1.37; O 0.54 -1.88 0.16; O -1.11 1.69 -0.72; O 2.30 0.21 -0.75; Ti -0.38 0.49 2.61; Ti 1.97 -1.64 -1.25; O 0.66 1.78 -2.26; Ti -1.08 0.85 -2.65; O -0.30 2.20 2.22; O -0.56 -1.76 2.66; Ti -0.48 -3.02 1.33; Ti 0.12 3.23 -0.91; Ti 2.52 -0.81 2.44"}, "hops": [{"top_eV": 2.92, "neighbours_at_the_top_Å": "O 1.68, O 1.76, O 1.81, O 1.89, O 2.08, O 2.18", "next_site_eV": 1.33, "neighbours_there_Å": "O 1.66, O 1.76, O 1.81, O 1.84, O 1.87", "guest_moves_Å": 2.2, "film's_largest_move_Å": 2.0, "lesser_sites_passed": 5}, {"top_eV": 3.59, "neighbours_at_the_top_Å": "O 1.64, O 1.73, O 1.77, O 1.77, O 2.59", "next_site_eV": 2.92, "neighbours_there_Å": "O 1.60, O 1.70, O 1.74, O 1.88", "guest_moves_Å": 2.1, "film's_largest_move_Å": 1.2}, {"top_eV": 3.82, "neighbours_at_the_top_Å": "O 1.69, O 1.73, O 1.81, O 1.91, O 1.91", "next_site_eV": 2.28, "neighbours_there_Å": "O 1.61, O 1.74, O 1.77, O 1.87, O 2.45", "guest_moves_Å": 1.5, "film's_largest_move_Å": 1.8, "lesser_sites_passed": 6}, {"top_eV": 2.79, "neighbours_at_the_top_Å": "O 1.66, O 1.72, O 1.80, O 1.91, O 2.41, O 2.62", "next_site_eV": 1.46, "neighbours_there_Å": "O 1.63, O 1.72, O 1.87, O 1.96, O 2.09, O 2.67", "guest_moves_Å": 1.6, "film's_largest_move_Å": 1.2, "lesser_sites_passed": 3}, {"top_eV": 3.95, "neighbours_at_the_top_Å": "O 1.66, O 1.75, O 1.79, O 1.96, O 2.15, O 2.43", "next_site_eV": 0.58, "neighbours_there_Å": "O 1.60, O 1.79, O 1.87, O 1.91, O 1.92", "guest_moves_Å": 4.2, "film's_largest_move_Å": 1.8, "lesser_sites_passed": 4}, {"top_eV": 2.88, "neighbours_at_the_top_Å": "O 1.54, O 1.81, O 1.97, O 2.07, O 2.12, O 2.20", "next_site_eV": 1.8, "neighbours_there_Å": "O 1.62, O 1.71, O 1.85, O 1.87, O 2.25", "guest_moves_Å": 3.0, "film's_largest_move_Å": 2.7, "lesser_sites_passed": 2}], "film's_bonds_changed_at_the_end": {"broken": {"Ti–O": 4}, "made": {"Ti–O": 3}}, "lasting_change_in_the_film_eV": -0.86}}, "cell 2": {"search": "5 paths that a learned potential proposed, 352 pulls and 27 bands met 372 sites and 42 converged saddles, in 25,151 force calls, of which the last 514 gained little or nothing.", "barrier_eV": {"r²SCAN": 3.08, "r²SCAN+rVV10": 3.02, "PBEsol": 2.57, "HSE06": 3.43, "DD-PBE0": 3.29}, "r²SCAN": {"lowest_site": {"film's_bonds_changed": {"broken": {"Ti–O": 33}, "made": {"Ti–O": 28}}, "neighbours_Å": "O 1.67, O 1.69, O 1.79, O 1.91, O 2.08", "guest's_Bader_charge_e": 2.33, "cell's_moment_μB": 0, "lowest_empty_level": {"over_the_film's_valence_edge_eV": 2.34, "share_on_the_guest": 0.45}, "film's_strain_energy_eV": 10.24, "atoms_within_3.6_Å_of_the_guest_xyz": "O 0.57 -1.53 0.35; O -0.49 0.40 1.57; O 1.36 1.12 -0.30; O -1.79 0.25 -0.60; O -0.01 -0.55 -2.01; Ti 0.48 -2.01 2.25; Ti -1.96 -0.64 -2.29; Ti -1.50 2.05 2.04; Ti 3.25 0.59 -0.11; O -1.24 3.12 0.69; Ti 1.38 -0.16 -3.18; O 3.29 -1.13 0.52; O -1.99 -2.45 -1.70"}, "highest_top": {"distance_from_the_lowest_site_Å": 6.2, "film's_bonds_changed_since_then": {"broken": {"Ti–O": 24}, "made": {"Ti–O": 33}}, "neighbours_Å": "O 1.61, O 1.72, O 1.85, O 1.88, O 2.19, O 2.76", "guest's_Bader_charge_e": 2.29, "cell's_moment_μB": 0, "lowest_empty_level": {"over_the_film's_valence_edge_eV": 1.62, "share_on_the_guest": 0.61}, "film's_strain_energy_eV": 11.3, "atoms_within_3.6_Å_of_the_guest_xyz": "O 1.15 -1.02 -0.50; O -0.18 -0.07 1.71; O -0.53 0.86 -1.55; O -1.55 -1.04 -0.27; O 0.76 1.89 0.79; Ti -2.41 0.59 -0.96; O -1.81 2.06 0.23; Ti 1.54 0.94 2.34; O 1.75 -1.39 2.30; Ti 0.27 0.44 -3.24; Ti -0.05 -1.65 2.88; O -0.43 -1.85 -2.83; Ti -0.55 3.29 0.92; Ti 1.40 -2.22 -2.28; O -0.81 -2.90 1.85; O -3.49 0.47 0.53"}, "hops": [{"top_eV": 1.13, "top_is": "the highest point of a pull or a band, as no saddle converged", "neighbours_at_the_top_Å": "O 1.67, O 1.68, O 1.76, O 1.81, O 2.35", "next_site_eV": 0.19, "neighbours_there_Å": "O 1.64, O 1.68, O 1.75, O 1.76", "guest_moves_Å": 0.3, "film's_largest_move_Å": 1.6, "lesser_sites_passed": 1}, {"top_eV": 2.36, "top_is": "the highest point of a pull or a band, as no saddle converged", "neighbours_at_the_top_Å": "O 1.70, O 1.77, O 1.90, O 1.94, O 1.97, O 2.09", "next_site_eV": 0.22, "neighbours_there_Å": "O 1.66, O 1.68, O 1.81, O 1.85, O 2.21", "guest_moves_Å": 3.3, "film's_largest_move_Å": 1.7, "lesser_sites_passed": 6}, {"top_eV": 2.31, "neighbours_at_the_top_Å": "O 1.81, O 1.83, O 1.84, O 1.86, O 1.95, O 1.99", "next_site_eV": 1.48, "neighbours_there_Å": "O 1.70, O 1.71, O 1.80, O 1.93, O 1.95", "guest_moves_Å": 2.2, "film's_largest_move_Å": 3.4, "lesser_sites_passed": 3}, {"top_eV": 2.72, "neighbours_at_the_top_Å": "O 1.57, O 1.80, O 1.86, O 1.86, O 2.50, O 2.73", "next_site_eV": 1.52, "neighbours_there_Å": "O 1.58, O 1.78, O 1.87, O 1.90, O 1.99", "guest_moves_Å": 2.1, "film's_largest_move_Å": 2.6, "lesser_sites_passed": 2}, {"top_eV": 3.08, "neighbours_at_the_top_Å": "O 1.61, O 1.72, O 1.85, O 1.88, O 2.19, O 2.76", "next_site_eV": 1.8, "neighbours_there_Å": "O 1.64, O 1.67, O 1.75, O 1.82", "guest_moves_Å": 3.4, "film's_largest_move_Å": 3.3, "lesser_sites_passed": 6}, {"top_eV": 2.42, "neighbours_at_the_top_Å": "O 1.62, O 1.73, O 1.77, O 1.92, O 2.44", "next_site_eV": 1.91, "neighbours_there_Å": "O 1.67, O 1.72, O 1.83, O 1.84, O 2.15", "guest_moves_Å": 2.4, "film's_largest_move_Å": 1.2, "lesser_sites_passed": 3}], "film's_bonds_changed_at_the_end": {"broken": {"Ti–O": 23}, "made": {"Ti–O": 29}}, "lasting_change_in_the_film_eV": -0.96}}, "cell 3": {"search": "216 pulls and 15 bands met 205 sites and 4 converged saddles, in 13,957 force calls, of which the last 5,050 gained little or nothing.", "barrier_eV": {"r²SCAN": 4.95, "r²SCAN+rVV10": 4.93, "PBEsol": 4.47, "HSE06": 5.04, "DD-PBE0": 4.94}, "r²SCAN": {"lowest_site": {"film's_bonds_changed": {"broken": {"Ti–O": 14}, "made": {"Ti–O": 16}}, "neighbours_Å": "O 1.70, O 1.72, O 1.74, O 1.88, O 2.08", "guest's_Bader_charge_e": 2.37, "cell's_moment_μB": 0, "lowest_empty_level": {"over_the_film's_valence_edge_eV": 2.07, "share_on_the_guest": 0.49}, "film's_strain_energy_eV": 10.9, "atoms_within_3.6_Å_of_the_guest_xyz": "O -0.37 -1.64 -0.26; O -1.59 0.55 0.33; O 1.25 -0.33 1.16; O 0.47 0.22 -1.81; O 0.62 1.98 -0.05; Ti 1.14 2.09 -1.94; O 2.96 0.88 -1.18; Ti -3.31 0.04 -0.32; Ti 0.64 -1.15 -3.15; Ti 2.49 -1.68 1.66; O 1.75 -3.01 0.16; O -2.73 0.11 -2.19; Ti 0.03 -3.44 -0.77"}, "highest_top": {"distance_from_the_lowest_site_Å": 3.4, "film's_bonds_changed_since_then": {"broken": {"Ti–O": 13}, "made": {"Ti–O": 15}}, "neighbours_Å": "O 1.58, O 1.77, O 1.80, O 1.95, O 2.43", "guest's_Bader_charge_e": 2.27, "cell's_moment_μB": 0, "lowest_empty_level": {"over_the_film's_valence_edge_eV": 2.05, "share_on_the_guest": 0.56}, "film's_strain_energy_eV": 13.55, "atoms_within_3.6_Å_of_the_guest_xyz": "O -0.92 -0.44 -1.21; O 1.60 0.31 -0.69; O -0.96 1.42 0.54; O 0.68 -0.17 1.82; O -0.26 -2.36 0.51; Ti 2.45 -0.02 1.30; O 0.29 2.37 -1.51; O 2.44 -1.63 0.34; Ti -1.51 2.32 -1.27; O 2.25 1.97 1.05; Ti -1.64 1.49 2.37; O 1.17 -0.96 -2.99; O -3.00 -1.47 0.41; Ti 2.59 -1.38 -1.69; O -3.02 1.17 -1.43; Ti 1.31 -3.28 0.31; O -1.96 -0.27 2.96"}, "hops": [{"top_eV": 2.52, "top_is": "the highest point of a pull or a band, as no saddle converged", "neighbours_at_the_top_Å": "O 1.60, O 1.70, O 1.83, O 2.27, O 2.54, O 2.75", "next_site_eV": 0.35, "neighbours_there_Å": "O 1.70, O 1.72, O 1.78, O 1.85, O 2.08", "guest_moves_Å": 0.3, "film's_largest_move_Å": 1.1, "lesser_sites_passed": 4}, {"top_eV": 3.96, "neighbours_at_the_top_Å": "O 1.62, O 1.73, O 1.75, O 1.83, O 2.70", "next_site_eV": 2.39, "neighbours_there_Å": "O 1.63, O 1.71, O 1.73, O 1.95, O 2.15, O 2.50", "guest_moves_Å": 3.5, "film's_largest_move_Å": 4.5, "lesser_sites_passed": 3}, {"top_eV": 4.95, "top_is": "the highest point of a pull or a band, as no saddle converged", "neighbours_at_the_top_Å": "O 1.58, O 1.77, O 1.80, O 1.95, O 2.43", "next_site_eV": 0.24, "neighbours_there_Å": "O 1.66, O 1.68, O 1.78, O 2.02, O 2.04", "guest_moves_Å": 5.3, "film's_largest_move_Å": 2.6, "lesser_sites_passed": 5}, {"top_eV": 4.71, "top_is": "the highest point of a pull or a band, as no saddle converged", "neighbours_at_the_top_Å": "O 1.63, O 1.81, O 1.82, O 1.89, O 1.94, O 2.17", "next_site_eV": 0.27, "neighbours_there_Å": "O 1.61, O 1.77, O 1.77, O 1.99, O 2.14", "guest_moves_Å": 1.1, "film's_largest_move_Å": 1.2, "lesser_sites_passed": 1}, {"top_eV": 3.1, "top_is": "the highest point of a pull or a band, as no saddle converged", "neighbours_at_the_top_Å": "O 1.65, O 1.70, O 1.74, O 1.80, O 2.44", "next_site_eV": 1.42, "neighbours_there_Å": "O 1.64, O 1.71, O 1.82, O 1.87, O 2.08", "guest_moves_Å": 1.8, "film's_largest_move_Å": 1.7}, {"top_eV": 4.8, "top_is": "the highest point of a pull or a band, as no saddle converged", "neighbours_at_the_top_Å": "O 1.67, O 1.74, O 1.74, O 1.85, O 1.96", "next_site_eV": 3.19, "neighbours_there_Å": "O 1.68, O 1.69, O 1.75, O 1.97, O 2.05, O 2.31", "guest_moves_Å": 1.4, "film's_largest_move_Å": 1.4}], "film's_bonds_changed_at_the_end": {"broken": {"Ti–O": 20}, "made": {"Ti–O": 19}}, "lasting_change_in_the_film_eV": 0.53}}}, "doubts": ["Some of these results are doubtful; see the notes after them."], "notes_on_the_results": {"doubts": ["The search in cell 2 was still finding lower chains or sites near its end.", "The highest top in cell 3 is the highest point of a pull or a band, as no saddle converged, so it's rough, and more often too high than too low."]}, "run_times": ["further relaxations at one charge, in r²SCAN at the searches' cutoff, in our DFT code, 3 runs (109 atoms): 94 to 112 s each on one H100.", "a stretch of the search for hops, in r²SCAN at the searches' cutoff, in our DFT code, 7 runs (109 atoms): 450 to 1,343 s each on one H100.", "searches for saddles and their ends with a learned potential, and not DFT, 6 runs (109 atoms): 518 to 1,330 s each on one shared H100.", "saddles from proposed paths, in r²SCAN at the searches' cutoff, in our DFT code, 2 runs (109 atoms): 197 to 300 s each on one H100.", "single points in r²SCAN, with the search for lower states, in our DFT code, 12 runs (108 to 109 atoms): 285 to 2,658 s each on 8 vCPUs (AMD EPYC 9755).", "single points in r²SCAN, then r²SCAN+rVV10, then PBEsol, with the search for lower states, in our DFT code, 8 runs (109 atoms): 149 to 309 s each on 8 vCPUs (AMD EPYC 9755).", "single points in HSE06, then DD-PBE0, with the search for lower states, in our DFT code, 8 runs (109 atoms): 16 to 22 s each on one H100.", "relaxations of the film with the guest taken out, in r²SCAN at the searches' cutoff, in our DFT code, 3 runs (108 atoms): 612 to 1,091 s each on 4 vCPUs (AMD EPYC 9755).", "bands that could complete a lower chain, in r²SCAN at the searches' cutoff, in our DFT code, 2 runs (109 atoms): 45 to 52 s each on one H100."]}